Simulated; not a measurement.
{"material": "amorphous SiO₂/largely crystalline HfO₂ with an oxide layer of 75% Pa and 25% Ga", "family": "dipole layers between amorphous silica and largely crystalline hafnia", "design": {"dopant": "Pa", "codopant": "Ga", "share": 25}, "added_cations_1e14_per_cm2": {"Ga": 1.81, "Pa": 5.44}, "method": "Learned potentials made this structure. NEP89 quenched the two films, and PET-MAD relaxed them, and then, with every mass set to 25 u, melted the middle of the stack at 5000 K, held it at 3200 K for 4.5 ps, cooled it to 1400 K in 9 ps and then to 100 K, and relaxed it. r²SCAN at 500 eV (PAW, Γ point, dipole correction) then relaxed it for up to 12 steps, towards 0.12 eV/Å. Atoms tagged 0 stayed where the potentials put them, and those tagged 2 moved as one body. The undoped stacks' and crystalline oxides' values were calculated beforehand in the DFT code, with the same PAW files. A threshold shift is the vacuum step of a blank, which is the same stack with a layer of HfO₂, less this stack's.", "check_against_measurements": "This method missed its check: for six elements, differences between mean shifts were 0.32 V off, where 0.25 was allowed and predicting no change gives 0.44. That supports a large change's direction, and not its size. The other quantities are unchecked. No measured shift was compared for Ga. No measured shift was compared for Pa.", "limits": "There is no silicon channel, gate metal or fixed charge, and the layer was put at the interface by hand. The potentials have no explicit long-range electrostatics. PET-MAD's energies favour large dipoles more than r²SCAN's do, so it probably exaggerates differences between layers. The slab's free faces can set its gap. The melt's height is fixed by an assumed volume for each oxide, which the added thickness mostly repeats.", "note": "This is one small glass. Its step scatters from glass to glass by 0.6 to 1.2 V, depending on the layer, so only the mean of many is a prediction. A state's shares are as the DFT code divides it among the atoms, and another division would give other shares.", "zero_of_the_shifts": "The blank only adds HfO₂ to HfO₂, which should shift nothing, yet its vacuum step lies 0.26 ± 0.05 V from that of the stack with no layer, for an unknown cause. So the zero of these shifts is unsure by about that much, and those from the blank were mostly more negative than the measured ones. This layer's mean shift is negative from the blank and positive from the stack with no layer, so the calculation doesn't show which way it moves a threshold.", "threshold_shift_of_all_cells_V": {"mean": -0.136, "standard_error": 0.065, "cells": 128, "mean_from_the_stack_with_no_layer": 0.129}, "r2SCAN": {"vacuum_step_hafnia_less_silica_eV": -0.943, "slab_gap_eV": 2.974, "highest_filled_state_shares": {"O": 0.67, "Si": 0.0, "Hf": 0.01, "Ga": 0.0, "Pa": 0.32}, "lowest_empty_state_shares": {"O": 0.11, "Si": 0.0, "Hf": 0.01, "Ga": 0.0, "Pa": 0.87}, "threshold_shift_V": -0.44, "largest_force_left_eV_per_angstrom": 0.473, "dopants": {"Ga": {"effective_coordination_number": 3.49, "oxygen_bond_angstrom": 1.824, "share_of_its_oxygens_on_Si": 0.43, "share_of_its_oxygens_on_Hf": 0.43}, "Pa": {"effective_coordination_number": 4.83, "oxygen_bond_angstrom": 2.141, "share_of_its_oxygens_on_Si": 0.15, "share_of_its_oxygens_on_Hf": 0.58}}, "Si_O_Si_bridges": 42, "oxygens_on_one_Si": 12, "O_O_bonds": 0}, "structure_from_the_learned_potentials": {"cell_angstrom": [10.5, 10.5, 30.0], "elements": "O O O O O O O O Si O Si O O O Si O Si O O Si O Si O O Si Si Si O O O Si O O O Si O Si O O O Si O O O O O O O O Si Si Si Si O Si O O O O Si O O Si O Si O Si O O O Si Si Hf O O Hf Hf O O O O Hf O O O O O Hf O Hf O O O O Hf O O Hf O Hf O Hf O O O O O O Hf O O O O Hf Hf Hf O Hf O O Hf O O O Hf O Hf O O O Hf Hf O O Hf O Hf O O O Hf O Hf O Ga Ga Pa O O O O O O Pa Pa Pa Pa Pa O O O O O O O O O O O O", "tags": "00101010110110110010100000011110010101010110100010100010111100111010101121212222121221211112112121121212221122221211212211212212212211211112121111111111111111111111111111", "positions_angstrom": [[5.346, 7.885, 5.71], [6.791, 5.822, 6.11], [7.182, 10.192, 10.663], [0.037, 2.566, 6.926], [4.544, 5.531, 10.598], [3.437, 4.273, 8.345], [8.347, 3.722, 16.71], [1.665, 0.792, 5.958], [3.026, 8.604, 11.279], [5.782, 3.656, 11.804], [1.586, 2.216, 6.72], [7.213, 5.009, 10.03], [10.26, 0.249, 12.584], [2.336, 8.826, 7.456], [7.618, 0.964, 9.689], [1.688, 3.514, 10.112], [7.77, 0.373, 6.558], [4.191, 5.452, 6.086], [3.067, 4.176, 13.034], [1.474, 7.513, 7.932], [3.127, 1.549, 14.456], [8.383, 5.905, 6.38], [7.542, 0.557, 8.154], [5.347, 9.317, 7.906], [9.937, 8.491, 6.17], [5.214, 8.133, 9.021], [2.143, 9.734, 6.095], [10.203, 2.811, 11.812], [3.818, 9.623, 12.199], [3.963, 8.362, 9.962], [9.404, 1.401, 11.863], [5.153, 6.782, 8.105], [8.458, 3.424, 8.245], [0.762, 5.073, 12.064], [2.932, 2.97, 9.16], [6.517, 2.072, 9.955], [5.375, 6.476, 6.508], [9.337, 8.6, 10.102], [8.534, 5.994, 8.005], [0.063, 7.569, 12.021], [9.028, 3.075, 6.747], [8.857, 6.054, 13.079], [9.856, 4.763, 9.982], [8.937, 9.77, 6.259], [8.932, 1.203, 16.921], [9.098, 7.178, 5.633], [3.725, 9.862, 5.654], [1.899, 6.135, 7.153], [9.107, 1.228, 10.243], [8.52, 4.809, 9.115], [7.796, 8.686, 10.613], [2.922, 4.879, 6.914], [5.168, 9.394, 6.278], [10.449, 7.977, 7.624], [7.704, 2.286, 17.008], [0.84, 8.941, 5.391], [6.663, 7.904, 9.783], [8.023, 1.394, 12.726], [6.488, 1.975, 15.991], [10.464, 6.236, 12.898], [6.382, 10.398, 5.844], [2.355, 1.893, 8.106], [0.381, 8.192, 10.581], [4.004, 2.364, 10.184], [7.493, 6.933, 13.094], [8.192, 1.866, 6.05], [5.367, 2.271, 11.093], [2.261, 3.598, 6.122], [1.208, 7.204, 9.523], [8.988, 4.465, 5.895], [0.378, 3.957, 10.94], [6.011, 5.086, 11.11], [4.116, 2.554, 24.184], [0.364, 2.336, 14.464], [2.827, 4.307, 24.554], [6.679, 10.443, 13.147], [1.451, 4.306, 23.084], [0.328, 9.556, 22.788], [8.108, 6.049, 22.594], [8.103, 9.551, 22.593], [3.46, 6.833, 18.733], [4.113, 9.554, 24.185], [1.593, 4.192, 21.074], [5.582, 6.055, 22.786], [5.267, 7.804, 24.605], [9.51, 7.754, 20.518], [2.855, 9.554, 22.602], [4.648, 1.332, 15.867], [7.225, 9.657, 18.772], [2.713, 2.612, 20.398], [7.641, 8.395, 12.236], [8.073, 7.803, 24.546], [8.791, 6.584, 16.202], [4.669, 9.204, 19.683], [1.45, 7.807, 23.086], [0.819, 5.9, 19.344], [2.822, 0.804, 24.556], [2.971, 9.803, 20.531], [9.784, 9.436, 18.643], [4.118, 6.054, 24.182], [8.379, 6.038, 18.668], [6.702, 4.306, 23.079], [2.023, 9.463, 18.801], [0.013, 7.807, 24.609], [5.269, 4.305, 24.607], [2.825, 7.807, 24.558], [1.708, 2.358, 18.734], [0.878, 4.068, 16.58], [9.361, 9.554, 24.177], [2.858, 6.058, 22.601], [0.331, 2.557, 22.788], [5.577, 9.556, 22.789], [6.917, 7.848, 20.944], [9.363, 2.555, 24.178], [4.149, 8.531, 17.724], [8.391, 9.513, 20.347], [5.264, 0.806, 24.609], [5.752, 0.426, 19.211], [8.071, 0.807, 24.542], [0.012, 0.805, 24.606], [1.322, 7.84, 15.436], [4.627, 0.138, 17.459], [8.074, 4.308, 24.555], [1.904, 7.873, 20.884], [6.694, 0.806, 23.077], [8.105, 2.563, 22.594], [8.012, 6.294, 20.555], [0.334, 6.057, 22.793], [0.016, 4.304, 24.608], [0.698, 7.242, 17.235], [1.448, 0.806, 23.084], [9.363, 6.053, 24.18], [0.965, 0.548, 16.633], [6.876, 0.794, 20.917], [6.697, 7.806, 23.076], [10.003, 8.852, 15.442], [2.51, 5.859, 20.365], [1.577, 9.267, 10.819], [9.517, 3.255, 19.163], [2.856, 2.552, 22.602], [0.611, 7.956, 19.096], [5.579, 2.556, 22.788], [8.096, 2.566, 20.343], [3.116, 8.241, 16.13], [3.301, 5.538, 11.917], [3.28, 10.331, 13.758], [2.057, 3.68, 14.814], [0.746, 6.262, 14.297], [4.114, 1.133, 20.258], [9.356, 0.861, 20.323], [3.076, 5.396, 15.571], [5.368, 1.172, 12.227], [1.686, 9.556, 14.292], [0.166, 1.001, 18.473], [10.288, 0.377, 14.804], [9.792, 5.023, 17.567], [4.069, 4.974, 17.42], [7.823, 8.311, 16.245], [3.716, 4.291, 19.654], [6.381, 6.111, 12.295], [7.234, 4.358, 20.901], [5.89, 7.945, 17.044], [5.9, 4.923, 17.417], [6.927, 7.452, 14.468], [7.007, 2.108, 18.564], [2.768, 7.219, 12.088], [5.092, 10.332, 14.496], [7.814, 10.054, 14.793], [3.666, 2.988, 16.509], [1.633, 0.817, 20.955]]}, "structure_after_r2SCAN": {"cell_angstrom": [10.5, 10.5, 30.0], "elements": "O O O O O O O O Si O Si O O O Si O Si O O Si O Si O O Si Si Si O O O Si O O O Si O Si O O O Si O O O O O O O O Si Si Si Si O Si O O O O Si O O Si O Si O Si O O O Si Si Hf O O Hf Hf O O O O Hf O O O O O Hf O Hf O O O O Hf O O Hf O Hf O Hf O O O O O O Hf O O O O Hf Hf Hf O Hf O O Hf O O O Hf O Hf O O O Hf Hf O O Hf O Hf O O O Hf O Hf O Ga Ga Pa O O O O O O Pa Pa Pa Pa Pa O O O O O O O O O O O O", "tags": "00101010110110110010100000011110010101010110100010100010111100111010101121212222121221211112112121121212221122221211212211212212212211211112121111111111111111111111111111", "positions_angstrom": [[5.346, 7.885, 5.71], [6.791, 5.822, 6.11], [7.38, 10.254, 10.703], [0.037, 2.566, 6.926], [4.697, 5.847, 10.752], [3.437, 4.273, 8.345], [8.883, 4.314, 16.543], [1.665, 0.792, 5.958], [3.018, 8.955, 11.161], [5.715, 3.703, 11.757], [1.586, 2.216, 6.72], [7.237, 5.026, 10.056], [10.501, 0.601, 12.545], [2.336, 8.826, 7.456], [7.728, 1.033, 9.67], [1.704, 3.52, 10.103], [7.77, 0.373, 6.558], [4.191, 5.452, 6.086], [3.42, 4.77, 13.308], [1.474, 7.513, 7.932], [3.827, 1.996, 14.363], [8.383, 5.905, 6.38], [7.542, 0.557, 8.154], [5.347, 9.317, 7.906], [9.937, 8.491, 6.17], [5.214, 8.133, 9.021], [2.143, 9.734, 6.095], [10.186, 3.129, 11.811], [3.706, 10.174, 11.883], [3.959, 8.464, 9.921], [9.554, 1.65, 11.803], [5.153, 6.782, 8.105], [8.458, 3.424, 8.245], [1.062, 5.33, 11.912], [2.932, 2.97, 9.16], [6.608, 2.13, 9.914], [5.375, 6.476, 6.508], [9.368, 8.6, 10.015], [8.534, 5.994, 8.005], [0.186, 7.781, 11.985], [9.028, 3.075, 6.747], [9.195, 6.107, 13.069], [9.903, 4.888, 9.928], [8.937, 9.77, 6.259], [9.684, 1.799, 16.687], [9.098, 7.178, 5.633], [3.725, 9.862, 5.654], [1.899, 6.135, 7.153], [9.215, 1.384, 10.198], [8.52, 4.809, 9.115], [7.859, 8.696, 10.588], [2.922, 4.879, 6.914], [5.168, 9.394, 6.278], [10.449, 7.977, 7.624], [8.389, 2.805, 16.771], [0.84, 8.941, 5.391], [6.664, 7.978, 9.799], [8.179, 1.599, 12.666], [7.295, 2.365, 15.656], [10.776, 6.44, 12.865], [6.382, 10.398, 5.844], [2.355, 1.893, 8.106], [0.423, 8.282, 10.487], [4.049, 2.354, 10.141], [7.78, 6.907, 13.137], [8.192, 1.866, 6.05], [5.43, 2.304, 11.021], [2.261, 3.598, 6.122], [1.256, 7.217, 9.524], [8.988, 4.465, 5.895], [0.477, 4.17, 10.903], [6.087, 5.158, 11.198], [4.901, 3.108, 23.902], [1.134, 2.743, 14.19], [3.612, 4.862, 24.272], [7.044, 10.522, 13.046], [2.235, 4.86, 22.802], [1.113, 10.111, 22.505], [8.893, 6.604, 22.311], [8.888, 10.106, 22.31], [4.042, 7.314, 18.437], [4.898, 10.108, 23.902], [2.363, 4.686, 20.791], [6.366, 6.61, 22.504], [6.052, 8.359, 24.323], [10.252, 8.329, 20.317], [3.639, 10.109, 22.319], [5.445, 1.747, 15.641], [8.038, 10.072, 18.476], [3.589, 3.174, 20.126], [7.776, 8.36, 12.207], [8.857, 8.357, 24.263], [9.525, 6.981, 15.812], [5.382, 9.65, 19.407], [2.235, 8.362, 22.803], [1.399, 6.431, 19.169], [3.607, 1.359, 24.273], [3.714, 10.339, 20.254], [10.686, 10.144, 18.593], [4.903, 6.608, 23.9], [9.114, 7.002, 18.277], [7.486, 4.86, 22.797], [2.837, 9.914, 18.489], [0.798, 8.361, 24.327], [6.054, 4.859, 24.324], [3.609, 8.362, 24.275], [2.591, 2.893, 18.467], [1.228, 4.318, 16.478], [10.146, 10.108, 23.894], [3.643, 6.612, 22.318], [1.116, 3.111, 22.506], [6.362, 10.111, 22.507], [7.668, 8.392, 20.674], [10.148, 3.11, 23.895], [4.604, 9.029, 17.442], [9.21, 10.114, 20.107], [6.049, 1.36, 24.326], [6.503, 0.788, 18.951], [8.856, 1.362, 24.259], [0.796, 1.36, 24.323], [1.759, 8.315, 15.209], [5.392, 0.548, 17.194], [8.859, 4.862, 24.272], [2.63, 8.423, 20.608], [7.479, 1.361, 22.794], [8.89, 3.118, 22.311], [8.744, 6.879, 20.236], [1.118, 6.612, 22.51], [0.8, 4.858, 24.325], [1.25, 7.714, 17.035], [2.233, 1.36, 22.801], [10.148, 6.608, 23.897], [1.704, 1.297, 16.43], [7.625, 1.28, 20.626], [7.482, 8.36, 22.793], [10.535, 9.452, 15.466], [3.187, 6.376, 20.07], [1.545, 9.443, 10.58], [10.17, 3.832, 18.906], [3.641, 3.107, 22.32], [1.316, 8.496, 18.879], [6.363, 3.111, 22.506], [8.743, 3.106, 20.083], [3.589, 8.67, 15.831], [3.4, 5.98, 12.018], [3.778, 10.808, 13.562], [2.787, 3.866, 15.051], [1.176, 6.647, 14.175], [4.912, 1.625, 19.972], [10.077, 1.526, 20.106], [3.592, 5.739, 15.969], [5.575, 1.196, 12.144], [2.139, 10.13, 14.188], [0.911, 1.754, 18.29], [10.902, 0.9, 14.721], [10.42, 5.623, 17.319], [5.194, 5.624, 17.22], [8.311, 8.521, 16.202], [4.435, 4.868, 19.341], [6.67, 5.996, 12.443], [8.005, 4.934, 20.633], [6.303, 8.112, 16.917], [6.852, 5.422, 18.0], [7.33, 7.428, 14.56], [7.693, 2.546, 18.287], [2.893, 7.681, 12.172], [5.493, 10.542, 14.358], [8.084, 10.069, 14.72], [4.677, 3.462, 16.343], [2.398, 1.376, 20.638]]}, "run_times": ["melt and quench of 2 cells with the learned potential PET-MAD, 64 runs (170 atoms): 2,707 to 6,638 s each on 4 vCPUs (AMD EPYC, Intel Xeon).", "r²SCAN relaxation, 128 runs (170 atoms): 291 to 1,567 s each on 16 vCPUs (AMD EPYC, Intel Xeon).", "HSE06 single point, 4 runs (170 atoms): 476 to 1,054 s each on 16 vCPUs (AMD EPYC, Intel Xeon)."]}